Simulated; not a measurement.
{"material": "amorphous SiO₂/largely crystalline HfO₂ with an oxide layer of W, at 3.6×10¹⁴ cations/cm²", "family": "thinner and thicker dipole layers between amorphous silica and largely crystalline hafnia", "design": {"dopant": "W", "codopant": null, "share": 50, "cations": 4}, "added_cations_1e14_per_cm2": {"W": 3.63}, "method": "Learned potentials made this structure. NEP89 quenched the two films, and PET-MAD relaxed them, and then, with every mass set to 25 u, melted the middle of the stack at 5000 K, held it at 3200 K for 4.5 ps, cooled it to 1400 K in 9 ps and then to 100 K, and relaxed it. r²SCAN at 500 eV (PAW, Γ point, dipole correction) then relaxed it for up to 12 steps, towards 0.12 eV/Å. Atoms tagged 0 stayed where the potentials put them, and those tagged 2 moved as one body. The undoped stacks' and crystalline oxides' values were calculated beforehand in the DFT code, with the same PAW files. A threshold shift is the vacuum step of a blank, which is the same stack with a layer of HfO₂, less this stack's. The blank's layer has as many cations as this one. What HSE06 adds to the blank is taken from a blank with eight. No cell was tested for whether bonds still join the silica to the hafnia.", "check_against_measurements": "At this dose the method failed its check. With La, Al and Y, mean shifts from the blank were 0.165 V off, where predicting no shift gives 0.166, though the three came out in the measured order. From the stack with no layer, which wasn't the check's zero, they were 0.05 V off. The measured values were interpolated or scaled from other doses, and the other elements and quantities are unchecked at this one. No measured shift was compared for W.", "limits": "There is no silicon channel, gate metal or fixed charge, and the layer was put at the interface by hand. The potentials have no explicit long-range electrostatics. PET-MAD's energies favour large dipoles more than r²SCAN's do, so it probably exaggerates differences between layers. The slab's free faces can set its gap. The melt's height is fixed by an assumed volume for each oxide, which the added thickness mostly repeats.", "note": "This is one small glass. Its step scatters from glass to glass by 0.6 to 1.2 V, depending on the layer, so only the mean of many is a prediction. A state's shares are as the DFT code divides it among the atoms, and another division would give other shares.", "zero_of_the_shifts": "The blank only adds HfO₂ to HfO₂, which should shift nothing, yet its vacuum step lies 0.21 ± 0.05 V from that of the stack with no layer, for an unknown cause. So the zero of these shifts is unsure by about that much, and those from the blank were mostly more negative than the measured ones. This layer's mean shift is negative from the blank and positive from the stack with no layer, so the calculation doesn't show which way it moves a threshold.", "threshold_shift_of_all_cells_V": {"mean": -0.189, "standard_error": 0.075, "cells": 126, "mean_from_the_stack_with_no_layer": 0.023}, "r2SCAN": {"vacuum_step_hafnia_less_silica_eV": -1.564, "slab_gap_eV": 3.001, "highest_filled_state_shares": {"Si": 0.0, "O": 0.95, "Hf": 0.05, "W": 0.0}, "lowest_empty_state_shares": {"Si": 0.0, "O": 0.38, "Hf": 0.08, "W": 0.54}, "threshold_shift_V": 0.497, "largest_force_left_eV_per_angstrom": 0.093, "dopants": {"W": {"effective_coordination_number": 4.57, "oxygen_bond_angstrom": 1.837, "share_of_its_oxygens_on_Si": 0.16, "share_of_its_oxygens_on_Hf": 0.68}}, "Si_O_Si_bridges": 45, "oxygens_on_one_Si": 6, "O_O_bonds": 0}, "structure_from_the_learned_potentials": {"cell_angstrom": [10.5, 10.5, 28.0], "elements": "Si Si Si O O Si O Si O O O O O Si O Si O Si O O O Si O O Si O O O O O Si Si Si O Si Si O Si O O O O Si O Si O O O O O Si Si O O O Si Si O O O Si O O Si O O O O O O O O Hf O O O Hf O O O O O O O O O O O Hf Hf O O O O Hf O Hf Hf Hf Hf Hf O O O O Hf O Hf O Hf Hf O O O O Hf O O Hf O Hf Hf Hf O O Hf Hf O Hf Hf O O O O Hf O O O O O O O O O W W O O O O O O O O O O O W O W", "tags": "1000001001111010101000100000111111001100000110100011111111101111011010001222122122122221111112211121212112121222112111222112211122122121112212211111111111111111", "positions_angstrom": [[7.352, 5.676, 11.255], [4.351, 6.326, 8.609], [2.448, 8.462, 7.76], [2.838, 4.144, 5.92], [7.627, 9.33, 5.062], [5.653, 1.527, 7.509], [5.046, 0.832, 8.823], [7.677, 0.293, 5.756], [6.146, 0.677, 6.19], [3.597, 7.095, 12.707], [8.329, 5.869, 15.674], [3.965, 6.717, 10.161], [8.109, 6.233, 12.643], [7.079, 5.138, 5.862], [7.517, 9.768, 10.686], [1.261, 4.443, 6.169], [5.79, 5.787, 11.609], [0.442, 7.311, 6.11], [3.694, 10.16, 10.801], [1.574, 8.473, 6.376], [0.241, 3.421, 5.368], [9.214, 2.897, 5.685], [9.894, 4.349, 12.638], [8.537, 1.519, 5.026], [8.112, 7.9, 5.692], [5.745, 7.101, 8.45], [7.882, 7.853, 7.313], [10.353, 6.924, 7.561], [10.014, 3.627, 9.992], [3.006, 4.097, 15.904], [0.134, 7.467, 9.062], [9.033, 9.921, 10.145], [6.656, 9.685, 12.058], [0.431, 6.07, 9.86], [7.291, 6.694, 8.302], [4.309, 4.074, 6.598], [7.753, 9.772, 13.263], [8.869, 10.089, 14.412], [3.362, 9.729, 8.108], [4.557, 2.524, 6.91], [8.149, 4.062, 5.3], [8.451, 0.153, 7.174], [8.473, 1.536, 8.042], [9.452, 8.491, 9.492], [3.602, 0.282, 9.3], [7.405, 5.312, 7.454], [1.458, 8.383, 9.043], [3.285, 7.091, 7.674], [7.002, 2.208, 8.112], [9.685, 7.836, 5.258], [4.055, 0.635, 12.099], [9.226, 3.489, 11.407], [5.732, 8.337, 11.862], [7.754, 4.116, 11.125], [9.118, 1.97, 11.971], [10.351, 0.928, 12.179], [2.318, 2.367, 10.739], [9.086, 0.876, 9.388], [10.148, 10.106, 11.295], [4.376, 4.826, 8.033], [4.759, 7.048, 11.559], [7.781, 6.421, 9.85], [5.65, 0.428, 12.315], [0.75, 4.52, 9.407], [0.984, 4.418, 7.789], [2.457, 1.441, 9.385], [10.302, 0.264, 13.708], [9.368, 2.627, 7.283], [8.613, 9.677, 17.646], [7.318, 6.586, 5.128], [1.026, 5.926, 5.532], [5.529, 4.662, 5.672], [1.186, 9.796, 18.654], [3.866, 6.407, 21.152], [6.353, 1.161, 22.911], [3.866, 9.907, 21.154], [6.722, 2.865, 18.778], [6.396, 6.408, 20.954], [1.149, 6.403, 20.975], [5.289, 2.72, 17.288], [6.352, 4.659, 22.908], [3.554, 1.154, 22.972], [2.366, 7.916, 18.19], [8.793, 8.155, 22.974], [1.108, 4.654, 22.931], [6.353, 8.164, 22.904], [9.123, 2.9, 21.16], [8.087, 2.876, 17.197], [6.897, 9.645, 18.866], [4.3, 8.181, 17.175], [7.828, 7.843, 19.137], [10.324, 4.612, 19.246], [4.427, 7.311, 15.293], [6.395, 9.914, 20.95], [2.405, 6.404, 22.555], [3.421, 1.015, 16.08], [1.043, 6.545, 18.829], [9.274, 4.538, 17.27], [10.24, 1.152, 21.455], [9.229, 1.13, 17.297], [7.646, 9.906, 22.539], [7.613, 3.826, 14.06], [1.15, 9.906, 20.974], [5.258, 4.485, 19.331], [2.898, 9.008, 15.84], [2.405, 2.903, 22.554], [4.606, 6.214, 17.632], [10.238, 4.652, 21.457], [7.78, 1.096, 18.897], [7.646, 6.405, 22.541], [2.405, 9.905, 22.555], [9.122, 9.903, 21.158], [0.075, 8.259, 19.374], [0.084, 2.915, 17.245], [6.398, 2.904, 20.952], [1.167, 3.01, 18.896], [5.193, 8.248, 19.269], [5.28, 1.27, 19.338], [7.646, 2.902, 22.541], [3.553, 8.155, 22.971], [4.984, 4.657, 21.435], [3.939, 4.336, 17.694], [6.348, 6.459, 18.837], [1.15, 2.899, 20.972], [3.868, 2.906, 21.156], [8.555, 7.828, 16.859], [1.884, 0.069, 14.909], [3.206, 0.322, 13.414], [4.983, 8.158, 21.433], [4.986, 1.157, 21.435], [8.538, 0.751, 15.471], [1.109, 8.156, 22.932], [8.792, 4.652, 22.972], [7.646, 4.932, 18.462], [10.239, 8.155, 21.457], [3.006, 2.498, 18.336], [0.188, 1.123, 19.227], [2.252, 4.88, 18.615], [1.11, 1.156, 22.932], [8.796, 1.151, 22.973], [1.385, 2.165, 14.778], [9.123, 6.404, 21.162], [3.552, 4.656, 22.97], [5.412, 10.09, 17.338], [8.726, 5.081, 14.017], [4.226, 1.067, 17.659], [10.088, 6.504, 17.416], [1.165, 1.749, 11.735], [2.197, 4.187, 13.166], [0.648, 10.495, 16.828], [3.714, 2.154, 11.553], [6.562, 7.731, 17.049], [2.025, 3.876, 10.207], [1.858, 6.224, 14.892], [9.135, 8.676, 15.155], [1.6, 8.784, 13.849], [10.3, 4.504, 15.146], [1.619, 3.93, 14.738], [3.071, 10.459, 18.551], [2.855, 7.559, 14.363]]}, "structure_after_r2SCAN": {"cell_angstrom": [10.5, 10.5, 28.0], "elements": "Si Si Si O O Si O Si O O O O O Si O Si O Si O O O Si O O Si O O O O O Si Si Si O Si Si O Si O O O O Si O Si O O O O O Si Si O O O Si Si O O O Si O O Si O O O O O O O O Hf O O O Hf O O O O O O O O O O O Hf Hf O O O O Hf O Hf Hf Hf Hf Hf O O O O Hf O Hf O Hf Hf O O O O Hf O O Hf O Hf Hf Hf O O Hf Hf O Hf Hf O O O O Hf O O O O O O O O O W W O O O O O O O O O O O W O W", "tags": "1000001001111010101000100000111111001100000110100011111111101111011010001222122122122221111112211121212112121222112111222112211122122121112212211111111111111111", "positions_angstrom": [[7.387, 5.668, 11.223], [4.351, 6.326, 8.609], [2.448, 8.462, 7.76], [2.838, 4.144, 5.92], [7.627, 9.33, 5.062], [5.653, 1.527, 7.509], [5.074, 0.816, 8.818], [7.677, 0.293, 5.756], [6.146, 0.677, 6.19], [3.636, 7.117, 12.64], [8.507, 5.915, 15.556], [3.98, 6.713, 10.153], [8.169, 6.238, 12.582], [7.079, 5.138, 5.862], [7.566, 9.763, 10.62], [1.261, 4.443, 6.169], [5.828, 5.789, 11.58], [0.442, 7.311, 6.11], [3.723, 10.17, 10.759], [1.574, 8.473, 6.376], [0.241, 3.421, 5.368], [9.214, 2.897, 5.685], [9.973, 4.357, 12.527], [8.537, 1.519, 5.026], [8.112, 7.9, 5.692], [5.745, 7.101, 8.45], [7.882, 7.853, 7.313], [10.353, 6.924, 7.561], [10.037, 3.6, 9.932], [3.237, 4.073, 15.682], [0.149, 7.453, 9.06], [9.081, 9.921, 10.095], [6.721, 9.692, 11.993], [0.432, 6.06, 9.863], [7.291, 6.694, 8.302], [4.309, 4.074, 6.598], [7.825, 9.782, 13.192], [8.989, 10.105, 14.289], [3.362, 9.729, 8.108], [4.557, 2.524, 6.91], [8.149, 4.062, 5.3], [8.451, 0.153, 7.174], [8.473, 1.536, 8.042], [9.47, 8.483, 9.46], [3.62, 0.291, 9.269], [7.405, 5.312, 7.454], [1.473, 8.365, 9.047], [3.285, 7.091, 7.674], [7.002, 2.208, 8.112], [9.685, 7.836, 5.258], [4.148, 0.666, 12.011], [9.256, 3.476, 11.344], [5.784, 8.349, 11.815], [7.781, 4.105, 11.092], [9.174, 1.962, 11.916], [10.43, 0.942, 12.089], [2.383, 2.399, 10.675], [9.128, 0.886, 9.364], [10.216, 10.11, 11.222], [4.376, 4.826, 8.033], [4.812, 7.059, 11.519], [7.81, 6.422, 9.832], [5.741, 0.458, 12.211], [0.765, 4.523, 9.393], [0.984, 4.418, 7.789], [2.498, 1.469, 9.324], [10.414, 0.282, 13.606], [9.368, 2.627, 7.283], [8.892, 9.709, 17.481], [7.318, 6.586, 5.128], [1.026, 5.926, 5.532], [5.529, 4.662, 5.672], [1.473, 9.823, 18.477], [4.171, 6.434, 20.926], [6.658, 1.188, 22.685], [4.171, 9.934, 20.928], [6.988, 2.905, 18.557], [6.7, 6.435, 20.728], [1.453, 6.43, 20.749], [5.568, 2.738, 17.044], [6.657, 4.686, 22.682], [3.858, 1.18, 22.746], [2.653, 7.94, 18.002], [9.098, 8.182, 22.748], [1.412, 4.681, 22.705], [6.658, 8.191, 22.678], [9.427, 2.927, 20.934], [8.372, 2.919, 17.016], [7.162, 9.687, 18.64], [4.573, 8.22, 16.971], [8.095, 7.86, 18.901], [10.619, 4.637, 19.04], [4.596, 7.328, 15.114], [6.7, 9.941, 20.724], [2.71, 6.432, 22.329], [3.616, 1.064, 15.894], [1.334, 6.57, 18.609], [9.557, 4.573, 17.106], [10.545, 1.179, 21.228], [9.483, 1.162, 17.124], [7.951, 9.932, 22.313], [7.73, 3.833, 14.019], [1.454, 9.932, 20.748], [5.526, 4.504, 19.098], [3.105, 9.046, 15.688], [2.709, 2.93, 22.328], [4.88, 6.241, 17.42], [10.542, 4.679, 21.231], [8.058, 1.139, 18.704], [7.95, 6.432, 22.315], [2.709, 9.932, 22.329], [9.427, 9.93, 20.932], [0.356, 8.282, 19.152], [0.383, 2.952, 17.035], [6.702, 2.93, 20.726], [1.468, 3.042, 18.676], [5.472, 8.287, 19.054], [5.562, 1.285, 19.109], [7.95, 2.929, 22.314], [3.858, 8.182, 22.745], [5.289, 4.684, 21.209], [4.213, 4.37, 17.436], [6.608, 6.478, 18.62], [1.455, 2.926, 20.746], [4.173, 2.933, 20.93], [8.813, 7.846, 16.708], [2.008, 0.094, 14.796], [3.322, 0.32, 13.318], [5.288, 8.185, 21.207], [5.29, 1.184, 21.208], [8.676, 0.767, 15.352], [1.414, 8.183, 22.706], [9.096, 4.679, 22.746], [7.918, 4.962, 18.285], [10.543, 8.182, 21.231], [3.314, 2.536, 18.156], [0.484, 1.156, 19.022], [2.53, 4.907, 18.358], [1.414, 1.183, 22.706], [9.1, 1.178, 22.747], [1.535, 2.189, 14.581], [9.428, 6.431, 20.936], [3.857, 4.683, 22.744], [5.684, 10.144, 17.087], [8.844, 5.09, 13.919], [4.495, 1.104, 17.425], [10.373, 6.526, 17.214], [1.237, 1.767, 11.658], [2.298, 4.268, 13.021], [0.878, 10.532, 16.657], [3.788, 2.181, 11.472], [6.806, 7.789, 16.844], [2.063, 3.905, 10.171], [1.985, 6.233, 14.896], [9.326, 8.695, 14.994], [1.673, 8.782, 13.8], [10.447, 4.513, 15.005], [1.777, 3.949, 14.6], [3.359, 10.468, 18.326], [2.948, 7.579, 14.306]]}, "run_times": ["melt and quench of 2 cells with the learned potential PET-MAD, 64 runs (160 atoms): 2,167 to 4,503 s each on 4 vCPUs (AMD EPYC, Intel Xeon).", "r²SCAN relaxation, 128 runs (160 atoms): 120 to 863 s each on 16 vCPUs (AMD EPYC, Intel Xeon).", "HSE06 single point, 4 runs (160 atoms): 440 to 1,287 s each on 16 vCPUs (AMD EPYC, Intel Xeon)."]}